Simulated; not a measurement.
{"formula": "Li2PbGeS4", "space_group": "I-42m", "property": "piezoelectric response", "method": {"name": "r²SCAN, from the Berry phases and stresses of strained cells, the Born charges and the vibrations at Γ, at 0 K", "program": "dft", "known_error": "In our tests of r²SCAN on three crystals like wurtzite, d₃₃ was 2 to 20% from the measured one, and a soft crystal's coefficients, or those whose electrons' and atoms' parts largely cancel, can be much further off."}, "notes": ["The coefficients are the independent ones of one domain, in Voigt's notation, with x along a and y in the plane of a and b. e is for a held strain, and d for a free crystal. Both change sign in the inverted crystal.", "The values leave out spin–orbit coupling.", "The remaining notes are on the crystal's structure and ground state.", "The gap in r²SCAN is typically 20 to 30% too narrow, by our tests.", "With spin–orbit coupling a gap in r²SCAN is usually too narrow, so it needn't be nearer the real one than the gap without."], "caution": "Some of these results are doubtful; see the notes after them.", "structure": {"cell": {"a": 6.523, "c": 7.872}, "sites": [["Li", "4d", 0, 0.5, 0.25], ["Pb", "2a", 0, 0, 0], ["Ge", "2b", 0, 0, 0.5], ["S", "8i", 0.197, 0.197, 0.3388]], "relaxed_in": "r²SCAN", "starting_structure": "a measured one from the Crystallography Open Database"}, "values": {"largest_longitudinal_e_C_per_m2": null, "largest_longitudinal_d_pC_per_N": null, "largest_shear_d_pC_per_N": null, "size_of_hydrostatic_d_pC_per_N": null, "largest_longitudinal_g_mV_m_per_N": null, "largest_thickness_coupling_k2_percent": null, "largest_shear_thickness_coupling_k2_percent": null, "largest_clamped_film_e31f_C_per_m2": null, "largest_harvesting_figure_GPa": null, "e_C_per_m2": null, "d_pC_per_N": null}, "ground_state": {"method": "r²SCAN", "program": "dft", "energy_above_hull_meV_per_atom": 0, "magnetic_order": "none"}, "notes_on_the_results": {"notes": ["The numbers that follow are only as calculated, and are too unsure to count as results. A small error in the forces would change the coefficients e by more than a quarter, mostly through the vibration at 13 cm⁻¹. That vibration's kinetic energy is 45% Pb, 40% S and 14% Ge.", "Piezoelectric stress coefficients, with x along a and y in the plane of a and b: e₁₄ = 6.32 and e₃₆ = −0.96 C/m². Strain coefficients, for a free crystal, as calculated but too unsure to count: d₁₄ = 379 and d₃₆ = −37.0 pC/N.", "Elastic constants, with the atoms free and no field: C₁₁ = 87.3, C₁₂ = 31.1, C₁₃ = 35.7, C₃₃ = 51.9, C₄₄ = 16.7 and C₆₆ = 26.0 GPa.", "The longitudinal e is largest in size along (x, y, z) = (0.58, 0.58, 0.58), at +4.49 C/m². Of that, +0.44 comes from the electrons with the atoms held, and +4.05 from the atoms' shifts, to which the vibration at 13 cm⁻¹ (45% Pb, 40% S and 14% Ge, by kinetic energy) gives +4.64.", "The coupling k² of a plate's longitudinal thickness vibration is too unsure to count as a result, since a strain or a vibration is so soft that a small error in its stiffness would change it by more than a quarter. A shear thickness vibration's k² is too unsure to count as a result, since a small error in the forces would change it by more than a quarter.", "A clamped film's transverse coefficient e₃₁,f is too unsure to count as a result, since a small error in the forces would change it by more than a quarter.", "The strain coefficients d are too unsure to count one by one, since together they would change by more than a quarter with C₁₁, C₂₂, … C₆₆ each 1 GPa stiffer and the vibrations stiffer by their likely error. Most of that change comes from the vibrations, the lowest of which is at 13 cm⁻¹. So stiffened, the largest longitudinal d would be 37.4 pC/N, a plate's largest voltage coefficient g would be 25.9 mV m/N and the largest shear coefficient would be 114 pC/N. The crystal isn't polar, so an equal pressure on all sides gives no polarisation.", "Those oversensitive figures came out as follows: the longitudinal k² 8.1%, the shear k² 32.0%, e₃₁,f 7.06 C/m², e₃₁,f²/ε 16.4 GPa, the largest longitudinal d 138.7 pC/N, a plate's largest g 36.2 mV m/N and the largest shear coefficient 379.0 pC/N.", "A run warned that its k-mesh is coarse for the Berry phase, since the states at two neighbouring points overlap by only 0.76. So e and the figures that follow from it may be off, by an amount that we haven't tested.", "The lowest vibration at Γ, at 13 cm⁻¹, is too near zero to tell whether the crystal would distort."]}, "run_times": {"this_property": ["r²SCAN DFPT Γ-point phonons, permittivity and Born charges with their ground state (8 atoms, 5×5×5 k-mesh, further k-points of its own for the field's response): 23 s on 16 vCPUs (AMD EPYC).", "r²SCAN DFPT Γ-point phonons with their ground state (8 atoms, 7×7×7 k-mesh): 25 s on 16 vCPUs (AMD EPYC).", "r²SCAN single point with Berry-phase polarisation, 5 runs (8 atoms, 4×4×4 k-mesh): 6 to 8 s each on 4 vCPUs (AMD EPYC), summing to 33 s.", "Together these used 15 vCPU-minutes."]}}